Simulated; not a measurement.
{"formula": "CuNb3O8", "space_group": "P2_1/c", "property": "point defect", "of": {"defect": "Cu vacancy"}, "method": {"name": "HSE06 supercell at one k-point, with the atoms held where r²SCAN left them after a search in PBEsol, and corrected for its size", "program": "VASP 6.6.1, with our DFT code for the band gap and the permittivities, and pydefect 0.10.1 for the correction"}, "notes": ["Charges from +1 to −1 were calculated, in a supercell of 96 atoms whose images lie 9.1 Å apart. There, at one mean-value k-point, away from Γ, VASP relaxed eight defect structures with PBEsol, and then, with r²SCAN, the best at each charge that the defect held. A relaxation stops, often at its first step in the second functional, once it is predicted to gain under 4 meV more in the first or 8 meV in the second, and that gain is counted. One that runs out of steps may have up to 50 meV left. The size correction (after Kumagai and Oba) uses a static permittivity of 28 to 54 by axis.", "The remaining notes are on the crystal's structure and ground state.", "r²SCAN binds monovalent Cu in oxides too weakly against divalent Cu and the metal, by about 0.1 eV for each Cu atom in our test against measurement. So it makes Cu₂O unstable against CuO and Cu, though the real one is stable.", "r²SCAN puts Cu's and Ag's filled d levels too high, so such a compound's gap is typically 0.8 to 1.5 eV too narrow, and can close."], "caution": "Some of these results are doubtful; see the notes after them.", "values": {"host_band_gap_eV": 1.77}, "structure": {"cell": {"a": 7.523, "b": 5.047, "c": 15.314, "beta": 107.35}, "sites": [["Cu", "4e", 0.2409, 0.244, 0.0801], ["Nb", "4e", 0.0164, 0.7448, 0.1645], ["Nb", "4e", 0.2478, 0.7494, 0.4242], ["Nb", "4e", 0.4911, 0.2378, 0.3324], ["O", "4e", 0.0032, 0.0692, 0.0987], ["O", "4e", 0.0849, 0.581, 0.7844], ["O", "4e", 0.1475, 0.0734, 0.4527], ["O", "4e", 0.2349, 0.6025, 0.1549], ["O", "4e", 0.2782, 0.0781, 0.8452], ["O", "4e", 0.3507, 0.6028, 0.5387], ["O", "4e", 0.416, 0.0724, 0.2182], ["O", "4e", 0.4585, 0.5737, 0.8995]], "relaxed_in": "r²SCAN", "starting_structure": "a calculated one from the Materials Project"}, "ground_state": {"method": "r²SCAN", "program": "our DFT code", "energy_above_hull_meV_per_atom": 18, "magnetic_order": "none"}, "notes_on_the_results": {"notes": ["VASP then ran HSE06 on two of the defect's structures and on the perfect cell, with the atoms held. Those are the states that were stable in r²SCAN or might become so, and the hybrid hasn't tested any other charge. The valence-band top is the perfect cell's highest level, moved by r²SCAN's step from its k-point to the true top, and the gap of 1.8 eV is HSE06's by our DFT code.", "The study in r²SCAN has these doubts. A hole traps itself beside it by 0.19 eV, and in the perfect crystal by perhaps 0.16 eV, so the defect hardly binds it, and the energy and levels at a charge of 0 aren't counted. The hybrid ran only on its structures, so a level beside a charge of 0 isn't settled here either.", "As the Fermi level rises through the gap, the defect's charge seems to go from 0 to −1. (0/−1) isn't settled, and came out 0.52 eV above the valence-band top and 1.26 eV below the conduction-band bottom. No positive state was found to be stable in the gap (but no starting structure put a second hole into the first one's distortion).", "Counting from the valence-band top, the study from r²SCAN's energies, in the same gap, has (0/−1) at 0.19 eV. That study's energy at a charge of 0 isn't plain r²SCAN's, whose self-interaction tends to spread a carrier. The trapped hole's energy is taken from its orbital, as calculated in the same structure without that carrier. Not all of that study's levels are settled.", "At a charge of −1, its 6 nearest O (at first 2.08 to 2.37 Å away) move about 0.1 Å outwards. At a charge of 0, with one unpaired electron and 67% of the atoms' spin on one Cu, its 6 nearest O (at first 2.08 to 2.37 Å away) move about 0.1 Å outwards.", "At a charge of 0, HSE06 leaves a force of 1.6 eV/Å, net of any in the perfect cell, on an atom, so that state might gain up to some tenths of an eV by relaxing. At a charge of 0 a carrier has a wide orbital, which in so small a cell gains up to 0.12 eV too much by exchange with itself, so it may be bound that much less."], "on_the_method": {"known_error": "This sort of defect wasn't checked systematically, but donors' levels deeper than 0.1 eV were 0.3 eV from measured ones on average, and anion vacancies' 0.5 eV."}}, "run_times": {"this_property": ["Our DFT code, r²SCAN single point (48 atoms, 18 k-points): 26 s on 4 vCPUs (AMD EPYC).", "Our DFT code, HSE06 single point with band energies (48 atoms, 32 k-points, bands at 2 k-points): 9.2 min on 32 vCPUs (AMD EPYC).", "Our DFT code, r²SCAN single point with band energies (48 atoms, 36 k-points, bands at 4 k-points): 18 s on 16 vCPUs (AMD EPYC).", "Our DFT code, r²SCAN DFPT Γ-point phonons, permittivity and Born charges with their ground state (48 atoms, 48 k-points, further k-points of its own for the field's response): 11 min on 16 vCPUs (AMD EPYC).", "pydefect, finite-size charge corrections, 16 runs: 2 to 3 s each on 4 vCPUs, summing to 41 s.", "Its runs, timed or not, include those on the perfect crystal, and the semilocal search for the defect's structures."]}}